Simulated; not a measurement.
{"formula": "Mn2Pt6Zn", "space_group": "P4_2/mnm", "property": "altermagnetism and spin splitting", "method": {"name": "r²SCAN", "program": "dft", "known_error": "Its classing of a given order agreed with a second analysis for all 137 antiferromagnets in our tests, so it is as sure as the calculated order and structure."}, "notes": ["In the calculated order, spins are parallel out to 3.96 Å, and opposed in all of the Mn–Mn pairs at 4.12 Å and in half at 4.71 Å. The real crystal's pattern can be another.", "The values leave out spin–orbit coupling.", "The remaining notes are on the crystal's structure and ground state.", "r²SCAN can give a metal moments that are too large, or that the real one lacks, and can choose the wrong order."], "caution": "Some of these results are doubtful; see the notes after them.", "values": {"is_altermagnet": false, "largest_spin_moment_within_a_sphere_μB": 3.99, "best_other_order_less_best_altermagnet_meV_per_magnetic_atom": -2.8}, "structure": {"cell": {"a": 8.207, "c": 3.957}, "sites": [["Mn", "4f", 0.3225, 0.3225, 0], ["Pt", "4g", 0.3486, 0.6514, 0], ["Pt", "8i", 0.0025, 0.672, 0], ["Zn", "2a", 0, 0, 0]], "relaxed_in": "r²SCAN", "starting_structure": "a calculated one from the Alexandria database"}, "ground_state": {"method": "r²SCAN", "program": "dft", "energy_above_hull_meV_per_atom": 47, "magnetic_order": "antiferromagnetic"}, "notes_on_the_results": {"notes": ["It isn't an altermagnet, since an inversion takes one spin's atoms to the other's, which makes the two spins' bands the same at every k-point. Of the orders that were searched, the best altermagnet lies within 4 meV per Mn of it, which is too close to rank. That compares the best order of each sort on the structure and k-points of the search's rougher runs, and so leaves out what each gains by relaxing."]}}